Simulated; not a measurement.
{"formula": "Cs3Ac(AsO4)2", "space_group": "P-3m1", "property": "effective masses", "method": {"name": "r²SCAN without spin–orbit coupling or phonons, as the bare bands' conductivity masses, averaged over each edge's carriers at 300 K", "program": "The DFT code and BoltzTraP2 26.3.1"}, "notes": ["A carrier's mass is the harmonic mean over directions.", "The distance to the next band is the least at one k-point, among the states within 0.1 eV of the edge.", "Spin–orbit coupling on its heavy atoms can change the masses markedly.", "The remaining notes are on the crystal's structure and ground state.", "The gap in r²SCAN is typically 20 to 30% too narrow, by our tests."], "caution": "Some of these results are doubtful; see the notes after them.", "values": {"electron_mass_mₑ": 0.42, "electron_masses_by_direction_mₑ": {"in the ab plane": 0.43, "along c": 0.41}, "electron_density_of_states_mass_mₑ": 0.41, "effective_density_of_conduction_states_at_300_K_per_cm3": 6.7e+18, "conduction_bottom_at": "Γ", "distance_to_the_next_conduction_band_eV": 1.33, "hole_mass_mₑ": 7.8, "hole_masses_by_direction_mₑ": {"in the ab plane": 6.6, "along c": 12}, "hole_density_of_states_mass_mₑ": 12, "effective_density_of_valence_states_at_300_K_per_cm3": 1.1e+21, "valence_top_at": "Γ", "distance_to_the_next_valence_band_eV": 0.0}, "structure": {"cell": {"a": 6.235, "c": 8.689}, "sites": [["Cs", "1a", 0, 0, 0], ["Cs", "2d", "1/3", "2/3", 0.2537], ["Ac", "1b", 0, 0, 0.5], ["As", "2d", "1/3", "2/3", 0.7365], ["O", "2d", "1/3", "2/3", 0.9278], ["O", "6i", 0.1855, 0.8145, 0.6674]], "relaxed_in": "r²SCAN", "starting_structure": "a calculated one from the Alexandria database"}, "ground_state": {"method": "r²SCAN", "program": "dft", "energy_above_hull_meV_per_atom": 1, "magnetic_order": "none"}, "notes_on_the_results": {"notes": ["Two bands meet at the valence top, to within 5 meV."], "on_the_method": {"known_error": "We have no test on bands as narrow as its holes', whose masses depend strongly on the functional, and whose real carriers often hop as small polarons, while in our tests the electrons' masses of 12 semiconductors were 8% off HSE06's."}}, "run_times": {"this_property": ["r²SCAN single point with band energies, 2 runs (14 atoms, 36 k-points): 10 s (bands at 31 k-points) and 15 s (bands at 37 k-points) on 4 vCPUs (AMD EPYC).", "r²SCAN single point with band energies, 3 runs (14 atoms, 36 k-points): from 15 s (bands at 145 k-points) to 35 s (bands at 320 k-points) on 16 vCPUs (Intel Xeon), summing to 83 s.", "BoltzTraP2, band interpolation and Boltzmann transport (14 atoms, 6 bands, 189 irreducible k-points): 4 s on 4 vCPUs (Intel Xeon).", "Together these used 24 vCPU-minutes."]}}